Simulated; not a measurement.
{"material": "amorphous Zn₄₃In₃₃Sn₂₄ oxide", "nominal_atomic_percent": {"In": 13.72, "O": 58.42, "Sn": 9.98, "Zn": 17.88}, "how_its_cells_were_made": "The learned potential PET-MAD-S 1.6 cooled 6 melts of about 101 atoms (starting temperature 3400 to 4000 K) at 75 to 87 K/ps, with its pressure corrected to DFT's, to 45% of their starting temperature, and then to 300 K in a few ps. VASP, in r²SCAN+rVV10 without spin, then relaxed each glass's atoms and volume at 0 K. Springs kept the hot anions from pairing. So fast a quench leaves more disorder than a real glass has, and the composition may really crystallise or unmix.", "cell": "Number 3 of 6. One cell's values scatter about the glass's.", "atoms_in_the_cell": {"In": 14, "O": 59, "Sn": 10, "Zn": 18}, "structure": {"method": "A learned potential's quench, last relaxed in r²SCAN+rVV10 by our DFT code.", "cubic_cell_side_angstrom": 10.801, "positions_angstrom": {"In": [[0.04, 5.49, 1.28], [2.87, 4.66, 3.48], [7.82, 4.43, 3.61], [2.06, 2.71, 6.0], [3.78, 2.17, 8.76], [5.47, 6.58, 9.01], [9.76, 7.03, 8.12], [0.18, 3.58, 8.79], [6.78, 0.25, 10.22], [0.32, 0.39, 9.1], [8.45, 0.03, 2.86], [10.6, 5.66, 5.17], [5.44, 3.53, 0.73], [9.51, 9.34, 5.53]], "O": [[6.02, 5.56, 4.55], [6.52, 2.57, 5.06], [6.42, 4.99, 10.02], [5.68, 2.9, 7.78], [2.1, 9.19, 2.82], [5.16, 8.41, 2.37], [8.27, 7.26, 9.5], [10.04, 9.4, 2.95], [9.64, 7.24, 0.96], [0.13, 7.82, 5.76], [5.97, 10.57, 6.89], [1.72, 4.75, 5.38], [10.72, 10.08, 7.39], [2.75, 9.65, 0.12], [7.18, 4.96, 6.98], [4.0, 0.55, 4.3], [0.03, 6.49, 3.21], [2.24, 3.75, 7.97], [0.31, 2.12, 7.27], [0.94, 4.73, 10.34], [8.95, 4.51, 1.55], [1.86, 6.82, 0.84], [4.68, 8.82, 5.14], [8.48, 8.07, 6.81], [6.46, 0.37, 3.16], [0.03, 5.37, 7.38], [2.13, 9.96, 5.48], [4.28, 5.33, 6.83], [5.98, 7.53, 7.29], [3.35, 6.28, 9.18], [3.19, 9.63, 7.84], [1.49, 0.89, 2.04], [10.23, 2.0, 10.06], [3.87, 3.62, 10.23], [7.15, 2.38, 10.44], [0.92, 7.63, 8.63], [10.78, 9.69, 10.59], [5.52, 8.4, 10.07], [8.9, 0.48, 5.06], [2.07, 1.35, 9.68], [4.83, 0.65, 9.88], [1.33, 4.06, 2.25], [6.53, 3.3, 2.48], [3.31, 6.67, 3.67], [7.83, 8.84, 4.05], [9.4, 1.76, 2.11], [0.76, 1.81, 4.61], [7.2, 6.73, 1.92], [8.1, 10.17, 8.98], [9.02, 4.28, 9.6], [3.51, 1.53, 6.81], [8.38, 2.33, 7.35], [4.19, 5.15, 1.61], [9.5, 3.76, 4.75], [8.63, 6.24, 4.43], [7.74, 9.88, 0.95], [4.03, 3.34, 4.59], [4.28, 1.99, 1.72], [2.65, 7.32, 6.42]], "Sn": [[5.25, 1.92, 3.49], [7.38, 3.73, 8.56], [8.94, 2.81, 0.47], [4.08, 10.51, 6.2], [2.84, 5.21, 0.02], [9.77, 2.09, 5.81], [5.53, 4.08, 5.97], [8.95, 7.58, 2.85], [1.46, 8.84, 7.05], [2.31, 5.64, 7.4]], "Zn": [[4.63, 7.08, 5.98], [7.04, 9.1, 7.79], [8.05, 5.98, 0.18], [6.47, 8.35, 0.94], [0.44, 2.39, 2.71], [5.95, 9.44, 3.85], [2.87, 1.08, 0.64], [8.97, 8.93, 10.39], [5.25, 6.47, 2.84], [4.09, 9.65, 9.52], [7.36, 6.68, 5.95], [0.55, 10.05, 1.63], [2.08, 0.29, 3.81], [6.86, 1.37, 6.64], [3.63, 9.06, 1.62], [1.64, 7.34, 2.7], [1.42, 8.3, 10.38], [2.88, 8.39, 4.5]]}}, "density": {"method": "The volume that VASP's r²SCAN+rVV10 gave after the learned potential's quench.", "known_error": "It was 4% from the measured density (root mean square) in 45 oxide glasses and dense films.", "g_per_cm3": 6.48}, "thermal_conductivity": {"method": "Calculated by the harmonic theory of Allen and Feldman, in r²SCAN+rVV10 without spin, by our plane-wave PAW DFT code. That relaxed the cell's atoms again at its volume, to 0.003 eV/Å, and found its force constants by perturbation theory, at 500 eV and Γ. They were interpolated to 4×4×4 wavevectors, with the long-ranged forces of the Born charges. A mode's diffusivity sums its couplings to the others by the heat flux, and we gave that sum's delta function a Gaussian's standard deviation of 0.95 meV, which is four spacings of the lower half of the modes. The modes have Bose–Einstein statistics, and the structure is frozen at every temperature. Anharmonicity, the long free paths of sound waves, any electrons' heat and a film's interfaces are left out.", "known_error": "It usually reads low, and it failed its check on films. For about 55 bulk oxide glasses at room temperature, it gave a median 0.8 of the measured value, and 0.65 to 1.1 for eight in ten. About a quarter of those were measured as diffusivities, which we multiplied by our own heat capacities. For 19 oxide and nitride films the median was 0.8 too, but that range was 0.5 to 1.6, and it predicted the changes between one laboratory's films no better than assuming none. In–Zn and In–Ga–Zn oxides read 0.45 to 0.75, and no oxide of Hf or Zr could be checked. Other temperatures are nearly unchecked, and the cold values can be much lower still, as Si₃N₄'s was at 100 K.", "at_300_k_w_per_m_k": 0.809, "along_x_y_and_z_at_300_k_w_per_m_k": [0.791, 0.795, 0.84], "by_temperature_w_per_m_k": {"100 K": 0.468, "150 K": 0.608, "200 K": 0.702, "250 K": 0.765, "300 K": 0.809, "400 K": 0.86, "500 K": 0.888, "600 K": 0.904}}, "dielectric_response": {"method": "Perturbation theory in r²SCAN+rVV10 by our DFT code, on a shifted 2×2×2 mesh, with the ions' part from the harmonic modes at Γ. One soft mode can dominate that part in a cell.", "known_error": "These weren't themselves checked against measurements. In 356 oxide cells both constants were a median 2% above those of a method in VASP, whose static constant erred by about 25% against measured oxides. That one was 1.6 to 1.8 times too high for five of nine films with much La or Zr, and only 0.4 to 0.6 of the four highest measured constants, those of Nb₂O₅, SrTa₂O₆, LaLuO₃ and a bismuth borate.", "electronic_dielectric_constant": 4.5, "static_dielectric_constant": 17.8, "mean_born_charges_e": {"In": 3.3, "O": -2.12, "Sn": 3.98, "Zn": 2.16}}, "run_times": ["r²SCAN+rVV10 relaxation, perturbation theory with a field and Allen–Feldman sums in our DFT code (101 atoms): 612 s on 16 vCPUs (AMD EPYC)."]}